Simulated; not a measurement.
{"material": "amorphous SiO₂/largely crystalline HfO₂ with an oxide layer of 75% Yb and 25% Mg", "family": "dipole layers between amorphous silica and largely crystalline hafnia", "design": {"dopant": "Mg", "codopant": "Yb", "share": 75}, "added_cations_1e14_per_cm2": {"Mg": 1.81, "Yb": 5.44}, "method": "Learned potentials made this structure. NEP89 quenched the two films, and PET-MAD relaxed them, and then, with every mass set to 25 u, melted the middle of the stack at 5000 K, held it at 3200 K for 4.5 ps, cooled it to 1400 K in 9 ps and then to 100 K, and relaxed it. r²SCAN in VASP at 420 eV (PAW, Γ point, dipole correction) then relaxed it for up to 12 steps, towards 0.12 eV/Å. Atoms tagged 0 stayed where the potentials put them, and those tagged 2 moved as one body. A threshold shift is the vacuum step of a blank, which is the same stack with a layer of HfO₂, less this stack's. The learned potential is poor for open 4f shells, so it melted Lu in place of Yb, and only the DFT relaxation tells the two apart. There Yb is trivalent, with its 4f electrons held in the core, so their levels are left out of the gap. Our DFT code has no PAW file of Eu, Gd or Yb with 4f in the core, so VASP calculated these cells. The undoped ones are our DFT code's.", "check_against_measurements": "This method missed its check: for six elements, differences between mean shifts were 0.32 V off, where 0.25 was allowed and predicting no change gives 0.44. That supports a large change's direction, and not its size. The other quantities are unchecked. No measured shift was compared for Yb.", "limits": "There is no silicon channel, gate metal or fixed charge, and the layer was put at the interface by hand. The potentials have no explicit long-range electrostatics. PET-MAD's energies favour large dipoles more than r²SCAN's do, so it probably exaggerates differences between layers. The slab's free faces can set its gap. The melt's height is fixed by an assumed volume for each oxide, which the added thickness mostly repeats.", "note": "This is one small glass. Its step scatters from glass to glass by 0.6 to 1.2 V, depending on the layer, so only the mean of many is a prediction. A state's shares are of its weight inside VASP's PAW spheres, and another division would give other shares.", "zero_of_the_shifts": "The blank only adds HfO₂ to HfO₂, which should shift nothing, yet its vacuum step lies 0.26 ± 0.05 V from that of the stack with no layer, for an unknown cause. So the zero of these shifts is unsure by about that much, and those from the blank were mostly more negative than the measured ones.", "threshold_shift_of_all_cells_V": {"mean": -0.277, "standard_error": 0.067, "cells": 126, "mean_from_the_stack_with_no_layer": -0.003}, "r2SCAN": {"vacuum_step_hafnia_less_silica_eV": -2.394, "slab_gap_eV": 2.692, "highest_filled_state_shares": {"Si": 0.01, "O": 0.98, "Hf": 0.0, "Yb": 0.0, "Mg": 0.01}, "lowest_empty_state_shares": {"Si": 0.0, "O": 0.17, "Hf": 0.75, "Yb": 0.07, "Mg": 0.01}, "threshold_shift_V": 1.543, "largest_force_left_eV_per_angstrom": 0.077, "dopants": {"Mg": {"effective_coordination_number": 4.48, "oxygen_bond_angstrom": 2.054, "share_of_its_oxygens_on_Si": 0.4, "share_of_its_oxygens_on_Hf": 0.6}, "Yb": {"effective_coordination_number": 5.1, "oxygen_bond_angstrom": 2.197, "share_of_its_oxygens_on_Si": 0.19, "share_of_its_oxygens_on_Hf": 0.81}}, "Si_O_Si_bridges": 44, "oxygens_on_one_Si": 8, "O_O_bonds": 0}, "structure_from_the_learned_potentials": {"cell_angstrom": [10.5, 10.5, 29.0], "elements": "Si O Si O O O O O O Si O O O O Si Si O Si O Si O O O O Si O Si Si O O Si O O Si Si Si O O O Si O Si O O O Si Si Si Si O O O O O O O O O O O Si Si O O Si O O Si O O O O O O O Hf Hf O O Hf O O O Hf O O Hf O Hf O O Hf O Hf O O Hf Hf O O Hf O O Hf O O O O Hf Hf Hf O O O O O Hf O Hf O O O O O O O O Hf Hf O O O Hf Hf Hf O O O O O O Hf Hf O O Yb O O O Yb Yb O O O O Yb O O Yb Mg O Yb Mg", "tags": "0001010000110101000111100111100111110110010100100001100100011101111000111121211111212121212121111122121121212222111221222221121112212212122212221111111111111111111", "positions_angstrom": [[9.522, 5.212, 6.52], [1.116, 10.161, 7.731], [8.882, 2.516, 6.514], [2.141, 9.586, 11.691], [2.77, 6.05, 5.688], [6.691, 6.762, 11.9], [8.828, 3.955, 5.737], [6.67, 3.954, 9.086], [2.35, 8.626, 5.806], [1.227, 9.735, 6.141], [9.152, 5.201, 12.934], [2.731, 6.965, 12.301], [7.623, 1.512, 6.246], [4.516, 8.075, 10.291], [9.323, 7.994, 6.46], [3.344, 4.384, 9.26], [2.025, 3.406, 5.426], [4.542, 7.228, 8.971], [2.175, 1.933, 7.476], [9.727, 8.633, 13.679], [8.365, 1.043, 10.733], [0.725, 1.802, 9.633], [2.338, 1.753, 11.65], [5.944, 7.46, 8.152], [6.15, 8.318, 6.772], [4.507, 0.242, 11.608], [7.782, 7.818, 11.359], [10.103, 7.971, 9.582], [2.894, 0.346, 9.507], [8.635, 5.38, 7.888], [1.447, 2.0, 6.019], [7.305, 9.149, 10.526], [6.123, 2.33, 10.99], [5.192, 0.338, 13.063], [9.259, 3.985, 11.86], [1.346, 2.745, 10.834], [1.71, 0.561, 5.298], [4.211, 3.051, 9.479], [4.408, 1.342, 14.012], [3.375, 7.465, 6.256], [9.518, 6.581, 5.678], [7.368, 1.731, 11.805], [7.717, 8.217, 6.352], [4.254, 5.681, 9.628], [3.365, 7.484, 7.882], [2.111, 4.739, 6.402], [1.706, 8.02, 11.742], [8.258, 4.146, 8.863], [6.875, 0.624, 7.413], [3.033, 4.495, 7.697], [9.944, 7.774, 7.966], [6.774, 0.752, 12.918], [0.237, 3.313, 11.888], [5.924, 9.937, 6.865], [8.842, 2.826, 8.111], [9.838, 9.548, 9.924], [4.935, 7.755, 5.801], [0.576, 4.932, 6.9], [10.242, 9.147, 5.772], [1.015, 7.611, 10.284], [8.362, 10.192, 9.845], [5.753, 2.691, 9.476], [5.98, 1.523, 8.405], [8.926, 7.159, 10.391], [2.984, 0.324, 11.125], [8.924, 4.312, 10.323], [2.095, 10.27, 16.017], [1.67, 0.915, 8.628], [10.326, 1.927, 6.142], [8.086, 10.448, 8.258], [2.045, 4.084, 10.196], [9.675, 10.103, 14.34], [3.084, 1.247, 18.005], [2.606, 8.718, 18.369], [1.46, 4.63, 23.697], [8.774, 3.594, 16.864], [8.466, 6.075, 22.167], [10.136, 1.466, 17.722], [9.788, 4.241, 18.722], [10.067, 6.285, 19.313], [5.052, 10.429, 16.518], [4.954, 1.013, 20.01], [6.709, 2.24, 21.691], [10.184, 2.375, 19.565], [1.454, 2.187, 23.634], [4.026, 7.599, 15.756], [3.209, 3.483, 23.274], [1.858, 6.048, 15.418], [6.71, 3.49, 23.278], [1.336, 1.104, 20.012], [4.964, 9.881, 23.694], [3.248, 2.414, 19.615], [10.207, 7.482, 21.676], [3.38, 7.129, 19.432], [8.465, 1.505, 19.982], [8.764, 7.857, 18.708], [5.63, 8.787, 15.481], [9.099, 0.179, 16.145], [6.714, 10.209, 21.881], [8.466, 9.887, 23.692], [8.495, 7.439, 16.645], [3.214, 4.954, 21.882], [5.166, 8.44, 19.34], [6.908, 7.415, 19.577], [10.21, 10.209, 21.87], [3.413, 5.822, 17.881], [3.208, 2.232, 21.686], [8.256, 5.935, 20.156], [4.964, 0.824, 22.172], [10.214, 8.736, 23.26], [1.461, 0.821, 22.159], [10.202, 2.236, 21.68], [3.015, 3.701, 16.035], [7.155, 3.647, 18.129], [6.989, 7.322, 15.147], [8.462, 2.194, 23.643], [4.964, 6.072, 22.17], [8.305, 1.988, 15.877], [3.215, 8.735, 23.264], [6.724, 7.488, 21.685], [3.217, 7.481, 21.681], [3.216, 10.205, 21.873], [4.958, 4.633, 23.702], [9.79, 7.569, 14.98], [7.633, 9.344, 16.458], [1.463, 7.439, 23.629], [4.811, 3.485, 19.197], [1.678, 4.61, 17.195], [5.577, 4.918, 18.002], [8.473, 7.444, 23.642], [6.713, 4.96, 21.888], [8.448, 8.374, 12.756], [8.461, 0.828, 22.165], [1.463, 6.067, 22.163], [3.903, 5.61, 15.166], [4.956, 2.19, 23.647], [10.343, 9.246, 17.001], [4.969, 7.44, 23.64], [8.463, 4.638, 23.698], [10.212, 4.954, 21.878], [5.163, 6.07, 19.948], [6.719, 8.737, 23.27], [10.209, 3.484, 23.27], [1.464, 9.881, 23.684], [0.528, 8.097, 12.913], [1.718, 8.133, 16.256], [0.193, 6.452, 17.41], [1.504, 6.353, 19.992], [5.508, 4.854, 16.037], [1.244, 0.032, 18.024], [10.409, 5.499, 14.646], [1.748, 3.534, 18.911], [0.19, 3.885, 16.05], [5.269, 9.329, 13.684], [8.149, 2.968, 12.501], [7.0, 5.706, 13.838], [6.772, 6.597, 17.753], [4.893, 5.624, 13.497], [3.445, 1.407, 15.789], [6.606, 2.397, 19.702], [8.504, 5.309, 15.786], [4.452, 10.152, 18.468], [4.59, 6.83, 11.788]]}, "structure_after_r2SCAN": {"cell_angstrom": [10.5, 10.5, 29.0], "elements": "Si O Si O O O O O O Si O O O O Si Si O Si O Si O O O O Si O Si Si O O Si O O Si Si Si O O O Si O Si O O O Si Si Si Si O O O O O O O O O O O Si Si O O Si O O Si O O O O O O O Hf Hf O O Hf O O O Hf O O Hf O Hf O O Hf O Hf O O Hf Hf O O Hf O O Hf O O O O Hf Hf Hf O O O O O Hf O Hf O O O O O O O O Hf Hf O O O Hf Hf Hf O O O O O O Hf Hf O O Yb O O O Yb Yb O O O O Yb O O Yb Mg O Yb Mg", "tags": "0001010000110101000111100111100111110110010100100001100100011101111000111121211111212121212121111122121121212222111221222221121112212212122212221111111111111111111", "positions_angstrom": [[9.522, 5.212, 6.52], [1.116, 10.161, 7.731], [8.882, 2.516, 6.514], [2.268, 9.564, 11.702], [2.77, 6.05, 5.688], [6.754, 6.691, 11.843], [8.828, 3.955, 5.737], [6.67, 3.954, 9.086], [2.35, 8.626, 5.806], [1.227, 9.735, 6.141], [9.187, 5.18, 12.851], [2.805, 6.913, 12.272], [7.623, 1.512, 6.246], [4.505, 8.073, 10.292], [9.323, 7.994, 6.46], [3.36, 4.378, 9.253], [2.025, 3.406, 5.426], [4.542, 7.228, 8.971], [2.175, 1.933, 7.476], [9.81, 8.56, 13.601], [8.41, 1.025, 10.702], [0.741, 1.793, 9.652], [2.415, 1.726, 11.623], [5.944, 7.46, 8.152], [6.15, 8.318, 6.772], [4.621, 0.222, 11.458], [7.843, 7.763, 11.326], [10.168, 7.961, 9.569], [2.911, 0.333, 9.469], [8.635, 5.38, 7.888], [1.447, 2.0, 6.019], [7.365, 9.103, 10.508], [6.179, 2.346, 10.998], [5.282, 0.217, 12.925], [9.311, 3.932, 11.825], [1.403, 2.722, 10.836], [1.71, 0.561, 5.298], [4.226, 3.05, 9.496], [4.454, 1.179, 13.882], [3.375, 7.465, 6.256], [9.518, 6.581, 5.678], [7.421, 1.7, 11.779], [7.717, 8.217, 6.352], [4.269, 5.678, 9.621], [3.365, 7.484, 7.882], [2.111, 4.739, 6.402], [1.816, 8.0, 11.689], [8.258, 4.146, 8.863], [6.875, 0.624, 7.413], [3.033, 4.495, 7.697], [9.944, 7.774, 7.966], [6.85, 0.683, 12.871], [0.297, 3.28, 11.91], [5.924, 9.937, 6.865], [8.842, 2.826, 8.111], [9.889, 9.536, 9.918], [4.935, 7.755, 5.801], [0.576, 4.932, 6.9], [10.242, 9.147, 5.772], [1.106, 7.619, 10.235], [8.405, 10.164, 9.826], [5.767, 2.684, 9.482], [5.98, 1.523, 8.405], [9.018, 7.122, 10.385], [3.068, 0.3, 11.073], [8.968, 4.262, 10.304], [2.139, 10.073, 15.868], [1.67, 0.915, 8.628], [10.326, 1.927, 6.142], [8.086, 10.448, 8.258], [2.066, 4.077, 10.203], [9.747, 10.022, 14.285], [3.156, 1.038, 17.828], [2.688, 8.535, 18.207], [1.555, 4.44, 23.475], [8.867, 3.474, 16.713], [8.56, 5.885, 21.945], [10.237, 1.302, 17.56], [9.87, 4.076, 18.558], [10.164, 6.114, 19.132], [5.09, 10.245, 16.316], [5.039, 0.84, 19.809], [6.804, 2.049, 21.469], [10.29, 2.214, 19.365], [1.549, 1.996, 23.412], [4.108, 7.444, 15.566], [3.304, 3.292, 23.052], [1.942, 5.871, 15.246], [6.805, 3.299, 23.056], [1.43, 0.929, 19.824], [5.058, 9.69, 23.472], [3.33, 2.228, 19.403], [10.302, 7.292, 21.454], [3.471, 6.947, 19.23], [8.562, 1.328, 19.768], [8.84, 7.675, 18.538], [5.697, 8.631, 15.288], [9.143, 0.059, 16.067], [6.808, 10.019, 21.658], [8.561, 9.697, 23.47], [8.554, 7.332, 16.484], [3.308, 4.763, 21.66], [5.244, 8.243, 19.152], [6.993, 7.227, 19.378], [10.305, 10.018, 21.648], [3.502, 5.668, 17.678], [3.303, 2.042, 21.464], [8.344, 5.764, 19.953], [5.058, 0.633, 21.95], [10.308, 8.546, 23.038], [1.556, 0.63, 21.937], [10.297, 2.046, 21.458], [3.107, 3.54, 15.88], [7.237, 3.517, 17.959], [7.082, 7.2, 14.986], [8.556, 2.004, 23.421], [5.058, 5.881, 21.948], [8.348, 1.858, 15.784], [3.31, 8.544, 23.042], [6.818, 7.297, 21.463], [3.312, 7.29, 21.459], [3.31, 10.015, 21.651], [5.052, 4.442, 23.48], [9.903, 7.452, 14.873], [7.677, 9.21, 16.33], [1.558, 7.249, 23.407], [4.859, 3.304, 18.934], [1.78, 4.453, 17.024], [5.663, 4.757, 17.791], [8.568, 7.253, 23.42], [6.807, 4.77, 21.666], [8.507, 8.319, 12.72], [8.556, 0.637, 21.943], [1.557, 5.876, 21.941], [3.965, 5.466, 14.985], [5.051, 1.999, 23.425], [10.369, 9.08, 16.888], [5.063, 7.25, 23.418], [8.558, 4.447, 23.476], [10.307, 4.763, 21.656], [5.249, 5.877, 19.743], [6.813, 8.547, 23.048], [10.304, 3.293, 23.048], [1.559, 9.69, 23.462], [0.62, 8.084, 12.836], [1.757, 7.958, 16.06], [0.336, 6.289, 17.261], [1.603, 6.16, 19.801], [5.602, 4.738, 15.828], [1.311, -0.182, 17.873], [10.482, 5.37, 14.522], [1.825, 3.346, 18.718], [0.271, 3.743, 15.907], [5.355, 9.186, 13.496], [8.212, 2.924, 12.501], [7.044, 5.538, 13.733], [6.844, 6.437, 17.564], [4.948, 5.477, 13.333], [3.464, 1.22, 15.629], [6.696, 2.227, 19.483], [8.591, 5.181, 15.663], [4.543, 9.956, 18.275], [4.662, 6.765, 11.722]]}, "run_times": ["melt and quench of 2 cells with the learned potential PET-MAD, 64 runs (163 atoms): 2,110 to 5,695 s each on 4 vCPUs (AMD EPYC, Intel Xeon).", "r²SCAN relaxation in VASP, 128 runs (163 atoms): 940 to 15,876 s each on 16 vCPUs (AMD EPYC, Intel Xeon).", "HSE06 single point in VASP, 4 runs (163 atoms): 1,570 to 2,206 s each on 16 vCPUs (AMD EPYC)."]}